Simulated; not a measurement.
{"conductor": "CoSi (B20)", "space_group": "P2_13 (198)", "shape": "a free-standing (100) film with both faces ending in Co and Si that, as cut, lies 0.87 Å above the next layer, of Co and Si", "atoms_in_the_bare_cut's_repeat": "Co10Si10", "nominal_thickness_nm_at_r²SCAN's_lattice": 1.1, "series": ["The (100) films of CoSi (B20) with both faces ending in Co and Si that, as cut, lies 0.87 Å above the next layer, of Co and Si", "Conductors' bare films of about 1.15 nm in thickness"], "about": "The ballistic conductance counts the channels that are open along the current, with the atoms at rest. It's the most that this perfect periodic structure could pass, with ideal contacts, and isn't a resistivity: a real line conducts far less once it's longer than a mean free path, and roughness can scatter its surface's states most.", "method": "Plane-wave PAW DFT in VASP, in r²SCAN, PBEsol, RPBE and PBEsol+SOC, at 450 eV, with the datasets Si and Co, about 15 Å of vacuum and no dipole correction. The structure is r²SCAN's, and in PBEsol and RPBE it's scaled evenly to that method's own bulk volume, without being relaxed again. PBEsol+SOC adds spin–orbit coupling to PBEsol's converged potential, without further self-consistency. The self-consistent run, which gives the work function, has a Gaussian smearing of 0.06 eV, and k-points that span 60 Å or more. In its fixed potential we took the bands and their slopes at 196 k-points in r²SCAN. Our own script then continued each level linearly across its cell of that mesh, found the chemical potential at 300 K, and averaged the number of open channels over the electrons' energies. The bulk's values are calculated likewise, along the same direction. The nominal thickness is that of a layer that holds the conductor's atoms at the bulk's mean volume for an atom. The excess energy is at 0 K, over as much of the bulk crystal as its atoms make. 1 fΩ m² is 10⁻¹⁵ Ω m², and one quantum is 77.5 µS.", "structure_found_by": "It's a flat cut through the crystal. It keeps r²SCAN's bulk lattice along its plane, in the shortest repeat. PBEsol relaxed all its atoms, both as cut and from a shaken start with no symmetry. The shaken one ended no lower, to within 7 meV, so r²SCAN then relaxed the other. Longer repeats and other packings weren't searched, so it needn't be the lowest form, and a real film might reconstruct or break up. r²SCAN's relaxation has 0.1 eV of smearing, and k-points that span 40 Å or more. With those it also tried a start with parallel moments and one with mixed signs. The cell is 0.150 eV lower with moments, so it was relaxed again with them, and the other methods start from those. Each method's final run also started from larger moments, whose state is taken, with no further relaxation, if it's over 3 meV lower. Another magnetic order may be lower still.", "tests": "Our sums gave free electrons' exact conductance within 1% in one, two and three dimensions, but they can miscount at a node or a small gap, usually upwards, unless the mesh there is very fine. Several metals' bulk conductances are within about 1% of those that a second code, our DFT code, gave by another method, and CoSi's and CuAl2's within 3%. A finer mesh moved most tested bulks' by at most about 1%. In seven films, of Cu, Ru, Mo, NiAl, MoP, CoSi and NbAs, a cutoff of 600 eV, 5 Å more vacuum, denser k-points or a finer mesh for the bands moved r²SCAN's conductance by at most 1.1%, its excess energy by 0.4% and its work function by 0.03 eV (0.7%). ", "lab_check": "The conductance hasn't been checked against measurements. The work functions missed our check, on 24 clean faces of ten elements, in films of 1.5 nm or more, against Derry, Kern and Worth's recommended values (as arXiv:1902.07811 quotes them). On average r²SCAN's were 0.28 eV (5.9%) off, PBEsol's 0.20 eV (4.2%) and RPBE's 0.41 eV (8.7%), mostly too low, where our mark was 5%. Their changes between faces were 38 to 43% off, against a mark of 35%, though about 89% had the right sign.", "doubts": ["Some of these results are doubtful; see the notes after them."], "results": {"r²SCAN": {"ballistic_conductance_along": {"[010]": {"in_quanta_of_2e2_over_h_per_nm_of_width": 3.59, "per_area_of_the_cross_section_per_fOhm_m2": 0.254, "the_bulk's_per_fOhm_m2": 0.0657, "over_the_bulk's": 3.86, "quanta_with_the_chemical_potential_shifted_by_eV": {"-0.2": 3.82, "-0.1": 3.48, "+0.1": 4.44, "+0.2": 3.41}, "percent_in_the_up_spin": 57, "conductivity_over_the_bulk's_if_all_states_had_one_lifetime": 5.75}, "[001]": {"in_quanta_of_2e2_over_h_per_nm_of_width": 2.32, "per_area_of_the_cross_section_per_fOhm_m2": 0.164, "the_bulk's_per_fOhm_m2": 0.0657, "over_the_bulk's": 2.5, "quanta_with_the_chemical_potential_shifted_by_eV": {"-0.2": 4.18, "-0.1": 2.81, "+0.1": 2.62, "+0.2": 2.71}, "percent_in_the_up_spin": 53, "conductivity_over_the_bulk's_if_all_states_had_one_lifetime": 2.68}}, "density_of_states_at_the_chemical_potential_per_eV_and_atom_of_the_conductor": 0.271, "the_bulk's_density_of_states": 0.141, "work_function_eV": 4.52, "excess_energy_eV_per_atom": 0.244, "excess_energy_per_nominal_surface_J_m2": 2.03, "moments_in_the_atoms'_spheres_muB": {"least": -0.19, "most": 0.85, "sum": 2.74}}, "PBEsol": {"lengths_scaled_by": 1.0007, "ballistic_conductance_along": {"[010]": {"in_quanta_of_2e2_over_h_per_nm_of_width": 5.02, "per_area_of_the_cross_section_per_fOhm_m2": 0.355, "the_bulk's_per_fOhm_m2": 0.0757, "over_the_bulk's": 4.69, "quanta_with_the_chemical_potential_shifted_by_eV": {"-0.2": 4.23, "-0.1": 3.16, "+0.1": 4.39, "+0.2": 3.9}, "conductivity_over_the_bulk's_if_all_states_had_one_lifetime": 3.69}, "[001]": {"in_quanta_of_2e2_over_h_per_nm_of_width": 4.77, "per_area_of_the_cross_section_per_fOhm_m2": 0.337, "the_bulk's_per_fOhm_m2": 0.0757, "over_the_bulk's": 4.46, "quanta_with_the_chemical_potential_shifted_by_eV": {"-0.2": 4.27, "-0.1": 2.94, "+0.1": 4.79, "+0.2": 3.53}, "conductivity_over_the_bulk's_if_all_states_had_one_lifetime": 3.69}}, "density_of_states_at_the_chemical_potential_per_eV_and_atom_of_the_conductor": 0.649, "the_bulk's_density_of_states": 0.159, "work_function_eV": 4.61, "excess_energy_eV_per_atom": 0.275, "excess_energy_per_nominal_surface_J_m2": 2.29, "moments_in_the_atoms'_spheres_muB": "none"}, "RPBE": {"lengths_scaled_by": 1.0161, "ballistic_conductance_along": {"[010]": {"in_quanta_of_2e2_over_h_per_nm_of_width": 4.17, "per_area_of_the_cross_section_per_fOhm_m2": 0.29, "the_bulk's_per_fOhm_m2": 0.0754, "over_the_bulk's": 3.85, "quanta_with_the_chemical_potential_shifted_by_eV": {"-0.2": 4.06, "-0.1": 4.33, "+0.1": 4.27, "+0.2": 3.94}, "percent_in_the_up_spin": 61, "conductivity_over_the_bulk's_if_all_states_had_one_lifetime": 3.38}, "[001]": {"in_quanta_of_2e2_over_h_per_nm_of_width": 3.99, "per_area_of_the_cross_section_per_fOhm_m2": 0.278, "the_bulk's_per_fOhm_m2": 0.0754, "over_the_bulk's": 3.68, "quanta_with_the_chemical_potential_shifted_by_eV": {"-0.2": 3.84, "-0.1": 3.85, "+0.1": 4.33, "+0.2": 3.72}, "percent_in_the_up_spin": 62, "conductivity_over_the_bulk's_if_all_states_had_one_lifetime": 3.32}}, "density_of_states_at_the_chemical_potential_per_eV_and_atom_of_the_conductor": 0.602, "the_bulk's_density_of_states": 0.172, "work_function_eV": 4.43, "excess_energy_eV_per_atom": 0.217, "excess_energy_per_nominal_surface_J_m2": 1.75, "moments_in_the_atoms'_spheres_muB": {"least": -0.02, "most": 0.24, "sum": 1.04}}, "PBEsol+SOC": {"lengths_scaled_by": 1.0007, "ballistic_conductance_along": {"[010]": {"in_quanta_of_2e2_over_h_per_nm_of_width": 4.98, "per_area_of_the_cross_section_per_fOhm_m2": 0.352, "the_bulk's_per_fOhm_m2": 0.0743, "over_the_bulk's": 4.74, "quanta_with_the_chemical_potential_shifted_by_eV": {"-0.2": 4.16, "-0.1": 3.14, "+0.1": 4.34, "+0.2": 3.86}, "conductivity_over_the_bulk's_if_all_states_had_one_lifetime": 3.73}, "[001]": {"in_quanta_of_2e2_over_h_per_nm_of_width": 4.7, "per_area_of_the_cross_section_per_fOhm_m2": 0.332, "the_bulk's_per_fOhm_m2": 0.0743, "over_the_bulk's": 4.47, "quanta_with_the_chemical_potential_shifted_by_eV": {"-0.2": 4.22, "-0.1": 2.91, "+0.1": 4.75, "+0.2": 3.49}, "conductivity_over_the_bulk's_if_all_states_had_one_lifetime": 3.68}}, "density_of_states_at_the_chemical_potential_per_eV_and_atom_of_the_conductor": 0.648, "the_bulk's_density_of_states": 0.158}}, "agreement_on_the_conductance_per_area": {"[010]": {"range_across_methods_as_percent_of_their_mean": 32, "it_is": "above the bulk's in every method"}, "[001]": {"range_across_methods_as_percent_of_their_mean": 62, "it_is": "above the bulk's in every method"}}, "inside_the_film": {"about": "In r²SCAN. The shares of the conductance along [010] weigh each state by its projections on the atoms' spheres, which favour d orbitals.", "layers": 20, "spacings_of_the_top_layers_in_the_bulk_and_here_A": [[0.047, -0.022], [0.821, 0.614], [0.047, 0.258]], "percent_of_the_conductance_by_layer_from_the_top": [["Co", 8.8], ["Si", 1.6], ["Si", 1.8], ["Co", 14.1], ["Co", 7.1], ["Si", 0.5], ["Si", 0.7], ["Co", 7.5], ["Co", 7.5], ["Si", 0.4], ["Si", 0.4], ["Co", 7.5], ["Co", 7.5], ["Si", 0.7], ["Si", 0.5], ["Co", 7.1], ["Co", 14.1], ["Si", 1.8], ["Si", 1.6], ["Co", 8.8]]}, "structure_in_r²SCAN": {"repeat_A": [[4.3833, 0.0, 0.0], [0.0, 4.3833, 0.0]], "currents'_directions": {"[010]": [1.0, 0.0, 0.0], "[001]": [0.0, 1.0, 0.0]}, "atoms_A": [["Co", 5.044, 4.985, 7.604], ["Si", 5.875, 2.802, 7.582], ["Si", 7.24, 5.055, 8.196], ["Co", 3.719, 2.82, 8.454], ["Co", 5.951, 3.756, 9.721], ["Si", 5.066, 5.902, 9.739], ["Si", 3.703, 3.73, 10.55], ["Co", 7.191, 5.97, 10.613], ["Co", 5.024, 5.045, 11.892], ["Si", 5.885, 2.9, 11.953], ["Si", 7.265, 5.092, 12.747], ["Co", 3.743, 2.854, 12.808], ["Co", 5.959, 3.778, 14.087], ["Si", 5.064, 5.922, 14.15], ["Si", 3.7, 3.71, 14.961], ["Co", 7.199, 5.947, 14.979], ["Co", 5.048, 5.012, 16.246], ["Si", 5.91, 2.864, 16.504], ["Si", 7.275, 4.994, 17.118], ["Co", 3.722, 2.794, 17.096]], "their_moments_muB": [0.85, -0.03, -0.01, 0.16, 0.42, -0.01, -0.01, 0.18, -0.19, 0.0, 0.0, -0.19, 0.18, -0.01, -0.01, 0.42, 0.16, -0.01, -0.03, 0.85]}, "notes_on_the_results": {"doubts": ["It has moments in r²SCAN, unlike the bulk in these runs. r²SCAN tends to overestimate a metal's moments, so they may be too large or spurious.", "The methods differ by over half on the largest moment, which is part of their spread."]}, "run_times": ["r²SCAN relaxation of a bulk crystal, in VASP, 2 runs (8 atoms): 38 to 70 s each on 16 vCPUs (AMD EPYC).", "r²SCAN bands of a bulk crystal, in VASP (8 atoms): 986 s on 32 vCPUs (Intel Xeon).", "PBEsol relaxation of a bulk crystal, in VASP, 2 runs (8 atoms): 15 to 37 s each on 16 vCPUs (AMD EPYC).", "PBEsol bands of a bulk crystal, in VASP (8 atoms): 560 s on 32 vCPUs (AMD EPYC).", "RPBE relaxation of a bulk crystal, in VASP, 2 runs (8 atoms): 25 to 71 s each on 16 vCPUs (AMD EPYC).", "RPBE bands of a bulk crystal, in VASP (8 atoms): 476 s on 32 vCPUs (Intel Xeon).", "PBEsol bands with spin–orbit coupling of a bulk crystal, in VASP (8 atoms): 2,521 s on 32 vCPUs (AMD EPYC).", "PBEsol relaxation of a film, in VASP, 2 runs (20 atoms): 551 to 775 s each on 16 vCPUs (Intel Xeon).", "r²SCAN relaxation of a film, in VASP, 2 runs (20 atoms): 702 to 1,567 s each on 16 vCPUs (AMD EPYC).", "r²SCAN single point of a film, in VASP, 3 runs (20 atoms): 2,022 to 2,874 s each on 16 vCPUs (AMD EPYC, Intel Xeon).", "r²SCAN relaxation of a film, in VASP, which ended unfinished (20 atoms): 2,350 s on 16 vCPUs (AMD EPYC).", "r²SCAN bands of a film, in VASP (20 atoms): 8,274 s on 16 vCPUs (AMD EPYC).", "r²SCAN single point of a bulk crystal, in VASP (8 atoms): 175 s on 16 vCPUs (AMD EPYC).", "PBEsol bands of a film, in VASP (20 atoms): 2,945 s on 16 vCPUs (AMD EPYC).", "PBEsol single point of a film, in VASP (20 atoms): 1,031 s on 16 vCPUs (AMD EPYC).", "PBEsol single point of a bulk crystal, in VASP (8 atoms): 135 s on 16 vCPUs (Intel Xeon).", "RPBE bands of a film, in VASP (20 atoms): 3,119 s on 16 vCPUs (AMD EPYC).", "RPBE single point of a film, in VASP (20 atoms): 784 s on 16 vCPUs (AMD EPYC).", "RPBE single point of a bulk crystal, in VASP (8 atoms): 84 s on 16 vCPUs (AMD EPYC).", "PBEsol bands with spin–orbit coupling of a film, in VASP (20 atoms): 4,112 s on 16 vCPUs (AMD EPYC)."]}